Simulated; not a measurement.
{"material": "Fm-3m TaC(100) on P-6m2 WN(10-10)", "family": "joints between two conductors", "design": {"substrate": "WN", "film": "TaC", "fit": 1}, "method": "One abrupt interface between two stoichiometric slabs in vacuum, at 0 K, with the film strained to the substrate. Indices are on the axes of each space group's standard setting. Each crystal was relaxed beforehand in r²SCAN+rVV10 in VASP. The learned potential PET-MAD ranked its faces and endings, and with D3 chose the arrangement, and but for magnetic metals and some other magnets set the film's thinning and inner displacements and each slab's far face, which DFT holds as they are. r²SCAN+rVV10 in our DFT code (PAW, 480 eV, dipole correction) relaxed up to 6 Å on each side of the interface, and the same atoms of each slab alone, for up to three pairs of endings. The values are those of the pair with the highest work of separation less the cost of its two cuts, which is the potential's less what the bare slabs gain in DFT.", "check_against_measurements": {"summary": "The works were compared with published values for 30 pairs. The 6 pairs of solid elements, whose values rest on estimated surface energies, were 0.27 J/m² off (root mean square), but the 24 of a metal on a carbide, nitride or boride, mostly measured as liquid drops and then raised by 28% (the median by which the solid metals' calculated surface energies exceed their liquids' measured surface tensions), were 1.3 J/m² too high on average, and their differences hardly beat predicting none (1.15 against 1.26 J/m²). The work functions of 41 faces, nearly all of elements, were 0.31 eV off, and 0.11 eV too low on average. Works between other compounds, and the distance, are unchecked. About a fifth of the library was added after this comparison: most of its magnets, ordered alloys and semimetals, every crystal of over 24 atoms, and those with Pr, Nd or a noble gas.", "properties": {"work of separation": {"bar": "missed, with an error in a change of 1.18 J/m², against a bar of 0.45 and 1.44 for predicting no change", "least_change_taken_as_resolved": "1.45 J/m²"}, "contact potential": {"bar": "missed, with an error in a change of 0.41 eV, against a bar of 0.30 and 0.82 for predicting no change", "least_change_taken_as_resolved": "0.45 eV"}}}, "warnings": ["Nothing tests how far the two crystals would react in time, or whether this interface could be grown. Other faces, endings or oxygen contents can give very different values."], "substrate": {"formula": "WN", "space_group": "P-6m2", "lattice_lengths_A": [2.845, 2.845, 2.888], "face": "(10-10)", "cells_in_the_ending": 1, "outer_planes_before_relaxing": "N, W at 0.8 Å, N at 2.5 Å", "on_the_relaxed_bare_face": "each element's outermost atom lies at a depth of 0.0 Å for N and 0.7 Å for W", "bare_work_function_eV": 5.08}, "film": {"formula": "TaC", "space_group": "Fm-3m", "lattice_lengths_A": [4.455, 4.455, 4.455], "face": "(100)", "cells_in_the_ending": 1, "outer_planes_before_relaxing": "TaC, TaC at 2.2 Å", "on_the_relaxed_bare_face": "each element's outermost atom lies at a depth of 0.0 Å for C and 0.2 Å for Ta", "note": "The lattice lengths are the unstrained crystal's, and the bare levels the strained film's.", "bare_work_function_eV": 3.74}, "fit": "4 cells of TaC(100) on 5 of WN(10-10), with [01-1] along [2-423], in 41.1 Å² and 98 atoms; the film is strained by +2.5% and +1.0% in the plane and −0.2% along its normal", "values": {"work_of_separation_J_per_m2": 1.25, "shortest_distance_across_A": 2.36, "contact_potential_eV": -1.34}, "standard_errors": {}, "definitions": {"work_of_separation_J_per_m2": "The energy to part the interface into two relaxed slabs, with the film still strained.", "shortest_distance_across_A": "The shortest distance between an atom of the substrate and one of the film.", "contact_potential_eV": "The film's work function less the substrate's, on the bare faces that join."}, "search": ["the learned potential PET-MAD, with D3's dispersion, relaxed 32 placings, and has a work of separation of 0.99 J/m² for this one", "WN ends, before relaxing and in one cell of its face, in N, W at 0.8 Å, N at 2.5 Å", "TaC ends, before relaxing and in one cell of its face, in TaC, TaC at 2.2 Å"], "other_endings": [], "bonding": "shortest distance across 2.36 Å (Ta–N, the film's atom first); contacts within 1.17 times their covalent radii and 0.7 Å of both atoms' shortest: Ta–N 9.7 per nm² at 2.36–2.38 Å", "structure": {"cell_A": [[-5.69, 2.888, 0.0], [-2.845, -5.776, 0.0], [0.0, 0.0, 38.4]], "symbols": "W N W N W N W N W N W N W N W N W N W N W N W N W N W N W N W N W N W N W N W N W N W N W N W N W N Ta C Ta C Ta C Ta C Ta C Ta C Ta C Ta C Ta C Ta C Ta C Ta C Ta C Ta C Ta C Ta C Ta C Ta C Ta C Ta C Ta C Ta C Ta C Ta C", "substrate_atoms": 50, "positions_from_the_learned_potential_A": [[-5.69, -2.89, 7.26], [-4.27, -1.45, 7.97], [-4.27, -2.89, 9.63], [-2.85, -1.44, 10.47], [-5.69, -2.89, 12.11], [-4.27, -1.44, 12.93], [-4.27, -2.89, 14.56], [-2.86, -1.44, 15.4], [-5.68, -2.88, 17.0], [-4.36, -1.38, 17.77], [-5.69, -0.0, 7.26], [-4.27, 1.44, 7.97], [-4.27, -0.0, 9.63], [-5.69, -4.33, 10.47], [-5.69, -0.0, 12.11], [-4.27, 1.44, 12.93], [-4.25, 0.01, 14.59], [-5.68, -4.33, 15.4], [-5.71, -0.01, 16.99], [-4.2, 1.53, 17.78], [-2.84, -2.89, 7.26], [-1.42, -1.45, 7.97], [-1.42, -2.89, 9.63], [-5.69, 1.45, 10.47], [-2.84, -2.89, 12.11], [-1.42, -1.44, 12.93], [-1.44, -2.89, 14.55], [-5.69, 1.44, 15.36], [-2.85, -2.91, 16.99], [-1.49, -1.55, 17.78], [-2.84, -0.0, 7.26], [-4.27, -4.33, 7.97], [-1.42, -0.0, 9.63], [-2.85, -4.33, 10.47], [-2.84, 0.0, 12.11], [-4.27, -4.33, 12.93], [-1.44, -0.01, 14.59], [-2.86, -4.36, 15.31], [-2.85, -0.01, 17.1], [-4.17, -4.42, 17.78], [-5.69, 2.89, 7.26], [-7.11, -1.45, 7.97], [-7.11, -2.89, 9.63], [-5.69, -1.44, 10.47], [-8.53, -2.89, 12.11], [-7.11, -1.44, 12.93], [-7.1, -2.89, 14.55], [-5.68, -1.42, 15.31], [-5.67, 2.87, 16.99], [-7.11, -1.46, 17.55], [-7.11, -1.45, 30.93], [-3.56, -5.06, 31.14], [-6.4, -3.62, 28.81], [-7.11, -1.46, 28.88], [-7.11, -1.45, 26.64], [-4.98, -0.73, 26.64], [-6.4, -3.63, 24.41], [-7.11, -1.46, 24.44], [-7.11, -1.46, 22.25], [-6.41, -3.63, 22.18], [-6.52, -3.68, 19.98], [-7.11, -1.45, 20.02], [-4.27, -2.9, 30.93], [-6.4, -3.62, 31.14], [-3.56, -5.06, 28.81], [-4.27, -2.9, 28.88], [-4.27, -2.9, 26.64], [-2.14, -2.18, 26.64], [-3.56, -5.05, 24.41], [-4.27, -2.89, 24.46], [-4.27, -2.9, 22.27], [-3.57, -5.06, 22.18], [-3.58, -4.91, 19.99], [-4.27, -2.89, 20.08], [-5.69, 1.44, 30.93], [-2.13, -2.18, 31.14], [-4.98, -0.73, 28.81], [-5.69, 1.43, 28.88], [-5.69, 1.43, 26.64], [-6.4, -3.62, 26.64], [-4.98, -0.73, 24.4], [-5.69, 1.44, 24.46], [-5.69, 1.44, 22.27], [-4.97, -0.74, 22.18], [-4.96, -0.88, 20.0], [-5.69, 1.44, 20.09], [-2.84, -0.01, 30.93], [-4.98, -0.73, 31.14], [-2.14, -2.18, 28.81], [-2.85, -0.01, 28.88], [-2.85, -0.01, 26.64], [-3.56, -5.06, 26.64], [-2.13, -2.18, 24.41], [-2.85, -0.01, 24.42], [-2.84, -0.01, 22.19], [-2.13, -2.17, 22.18], [-2.01, -2.11, 19.98], [-2.84, -0.01, 19.91]], "relaxed_positions_A": [[-5.69, -2.89, 7.26], [-4.27, -1.45, 7.97], [-4.27, -2.89, 9.63], [-2.85, -1.44, 10.47], [-5.69, -2.89, 12.11], [-4.27, -1.44, 12.93], [-4.27, -2.89, 14.57], [-2.87, -1.41, 15.4], [-5.68, -2.86, 16.98], [-4.38, -1.34, 17.82], [-5.69, -0.0, 7.26], [-4.27, 1.44, 7.97], [-4.27, -0.0, 9.63], [-5.69, -4.33, 10.47], [-5.69, 0.0, 12.11], [-4.27, 1.44, 12.93], [-4.25, 0.01, 14.59], [-5.66, -4.37, 15.4], [-5.72, 0.01, 16.99], [-4.18, 1.55, 17.82], [-2.84, -2.89, 7.26], [-1.42, -1.45, 7.97], [-1.42, -2.89, 9.63], [-5.69, 1.45, 10.47], [-2.84, -2.89, 12.11], [-1.42, -1.44, 12.93], [-1.44, -2.89, 14.58], [-5.69, 1.44, 15.36], [-2.86, -2.91, 16.98], [-1.51, -1.55, 17.82], [-2.84, -0.0, 7.26], [-4.27, -4.33, 7.97], [-1.42, -0.0, 9.63], [-2.85, -4.33, 10.47], [-2.84, 0.0, 12.11], [-4.27, -4.33, 12.93], [-1.44, -0.02, 14.59], [-2.86, -4.37, 15.31], [-2.85, -0.0, 17.09], [-4.16, -4.43, 17.82], [-5.69, 2.89, 7.26], [-7.11, -1.45, 7.97], [-7.11, -2.89, 9.63], [-5.69, -1.44, 10.47], [-8.53, -2.89, 12.11], [-7.11, -1.44, 12.93], [-7.09, -2.89, 14.58], [-5.67, -1.41, 15.31], [-5.66, 2.87, 16.99], [-7.11, -1.44, 17.57], [-7.11, -1.45, 31.0], [-3.55, -5.06, 31.21], [-6.4, -3.62, 28.88], [-7.11, -1.45, 28.95], [-7.11, -1.45, 26.72], [-4.98, -0.73, 26.72], [-6.4, -3.64, 24.47], [-7.11, -1.45, 24.51], [-7.11, -1.45, 22.29], [-6.41, -3.62, 22.25], [-6.53, -3.63, 20.07], [-7.11, -1.45, 20.1], [-4.27, -2.89, 31.0], [-6.4, -3.62, 31.21], [-3.56, -5.06, 28.88], [-4.27, -2.9, 28.95], [-4.27, -2.89, 26.72], [-2.13, -2.17, 26.72], [-3.57, -5.05, 24.47], [-4.27, -2.89, 24.51], [-4.27, -2.89, 22.28], [-3.56, -5.05, 22.25], [-3.61, -4.93, 20.06], [-4.27, -2.89, 20.14], [-5.69, 1.44, 31.0], [-2.13, -2.17, 31.21], [-4.98, -0.73, 28.88], [-5.69, 1.44, 28.95], [-5.69, 1.44, 26.72], [-6.4, -3.62, 26.72], [-4.97, -0.73, 24.47], [-5.69, 1.44, 24.51], [-5.69, 1.44, 22.28], [-4.97, -0.74, 22.25], [-4.92, -0.85, 20.07], [-5.69, 1.44, 20.15], [-2.84, -0.0, 31.0], [-4.98, -0.73, 31.21], [-2.13, -2.17, 28.88], [-2.85, -0.01, 28.95], [-2.84, -0.01, 26.72], [-3.56, -5.06, 26.72], [-2.13, -2.15, 24.47], [-2.84, -0.01, 24.5], [-2.84, -0.0, 22.27], [-2.12, -2.17, 22.25], [-2.0, -2.16, 20.06], [-2.85, -0.0, 20.02]], "largest_force_eV_per_A": 0.076}, "run_times": ["structure search with the learned potential PET-MAD and D3 (98 atoms): 162 s on 16 vCPUs (AMD EPYC).", "r²SCAN+rVV10 relaxation of a slab in our DFT code, 3 runs (48 to 98 atoms): 54 to 559 s each on 16 vCPUs (AMD EPYC, Intel Xeon).", "r²SCAN+rVV10 single point of a slab in our DFT code, 3 runs (48 to 98 atoms): 34 to 539 s each on 16 vCPUs (AMD EPYC, Intel Xeon)."]}